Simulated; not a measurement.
{"formula": "Y2Au3Zn4Ga", "space_group": "P-4m2", "property": "orbital make-up of the electronic states", "method": {"name": "r²SCAN, with Löwdin's projections of the states", "program": "our DFT code", "known_error": "In our tests on 61 crystals, our DFT code and VASP agreed within 0.05 eV on a centre and 1 point on a share nine times in ten, but another choice of orbitals often changes a share by 10 to 60% of itself, and typically moves a centre by 0.1 eV, or by 0.3 for an early metal's d and 0.7 for a metal's p."}, "notes": ["Our DFT code projects the states on free atoms' orbitals, made orthogonal by Löwdin's method, and our own script averages over energy, so counts and shares are approximate.", "A shell's centre is the mean energy of the middle 80% of its filled states, over all its element's atoms, and its marks are the means around their 10% and 90% points. Its count includes its share of the bonds, so a formally empty shell has one too.", "In our tests against measurement (in arXiv:1505.05245 and arXiv:2007.11150), r²SCAN put the d states of Zn and Cd 1.6 to 3.2 eV too high.", "Energies are from the Fermi level, and states are counted down to −12 eV, or −17 for Y 4d, Zn 3d, Ga 4s and Ga 4p. A shell may have gaps between its marks, so its centre is a mean and needn't be a level. Weight in a distant band can pull a mark far out, and the centre too.", "Densities of states are of both spins, and are converged to about 5%, except beside narrow peaks and in dips. Those at the Fermi level are averaged over about 0.1 eV, so beside a steep edge they take in its tail.", "The d shell of Y is wide enough to take in part of the neighbours' states, so its weight in the filled states and at the Fermi level can be too high.", "These states are calculated without spin–orbit coupling, which would split Au 5d."], "caution": "Some of these results are doubtful; see the notes after them.", "structure": {"cell": {"a": 4.061, "c": 11.472}, "sites": [["Y", "2g", 0, 0.5, 0.2432], ["Au", "1a", 0, 0, 0], ["Au", "2g", 0, 0.5, 0.6451], ["Zn", "1c", 0.5, 0.5, 0.5], ["Zn", "1d", 0, 0, 0.5], ["Zn", "2g", 0, 0.5, 0.8635], ["Ga", "1b", 0.5, 0.5, 0]], "relaxed_in": "r²SCAN", "starting_structure": "a calculated one from the Alexandria database"}, "values": {"filled_shells": {"Y 4d": {"electrons_per_atom": 2.3, "centre_eV": -2.44, "lower_mark_eV": -6.5, "upper_mark_eV": -0.3}, "Au 5d": {"electrons_per_atom": 9.7, "centre_eV": -5.16, "lower_mark_eV": -6.8, "upper_mark_eV": -4.1}, "Zn 3d": {"electrons_per_atom": 10.0, "centre_eV": -7.58, "lower_mark_eV": -7.9, "upper_mark_eV": -6.6}, "Ga 4s": {"electrons_per_atom": 1.4, "centre_eV": -6.58, "lower_mark_eV": -9.6, "upper_mark_eV": -1.9}, "Ga 4p": {"electrons_per_atom": 3.0, "centre_eV": -3.22, "lower_mark_eV": -7.4, "upper_mark_eV": -0.5}}, "states_at_the_fermi_level_per_eV_per_atom": 0.44, "mean_states_per_eV_per_atom_in_ranges_from_the_fermi_level": {"−1.5 to 0 eV": 0.41, "−0.3 to 0 eV": 0.45, "0 to 0.3 eV": 0.45, "0 to 1.5 eV": 0.4}, "shares_at_the_fermi_level_percent": {"Y 4d": 41, "Ga 4p": 11, "Au 5d": 6, "Ga 4s": 1, "Zn 3d": 1, "the rest": 40}, "states_at_the_fermi_level_per_eV_per_atom_of_its_element": {"Y 4d": 0.89, "Au 5d": 0.083, "Zn 3d": 0.01, "Ga 4s": 0.042, "Ga 4p": 0.5}}, "ground_state": {"method": "r²SCAN", "program": "our DFT code", "energy_above_hull_meV_per_atom": 53, "magnetic_order": "none"}, "notes_on_the_results": {"notes": ["Within 1.5 eV of the Fermi level the density of states, per eV and atom and averaged over about 0.1 eV, is highest (0.52) at +0.65 eV. It stays above half of that from −2.12 to +1.18 eV, which reaches beyond those 1.5 eV. Within 1.5 eV of the Fermi level it is lowest (0.19) at +1.35 eV.", "The rest of the states lies in shells that aren't named, such as most elements' outer s, or in no orbital, as between the atoms. At the Fermi level it is so large that the named shells are a poor description. Most metals' empty p shells aren't projected on, so their neighbours' counts and shares take in part of that weight."]}, "run_times": {"this_property": ["Our DFT code, r²SCAN single point with density of states (10 atoms, 243 k-points, 1,536-point k-mesh for the density of states): 35 s on 16 vCPUs (AMD EPYC)."]}}